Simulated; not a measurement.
{"formula": "Ca10O(PO4)6", "space_group": "P-6", "property": "spin–orbit splittings at the band edges", "method": {"name": "r²SCAN with spin–orbit coupling", "program": "dft", "known_error": "In our tests on 11 semiconductors with no atom heavier than tellurium, r²SCAN's split-off energies were typically 5% under the measured ones (in Carrier and Wei, arXiv:cond-mat/0403409), while its gaps are usually too narrow, and its spin splittings have had only one test against measurement (Sakano et al., arXiv:1205.3005)."}, "notes": ["The bands, and so the gap, were made self-consistent with spin–orbit coupling, with no atom moved.", "The remaining notes are on the crystal's structure and ground state.", "The gap in r²SCAN is typically 20 to 30% too narrow, by our tests."], "values": {"r²SCAN_gap_without_the_coupling_eV": 3.49, "r²SCAN_gap_with_the_coupling_eV": 3.49, "valence_top_at": "M", "conduction_bottom_at": "Γ", "valence_spin_splitting_meV": 0, "valence_spin_splitting_coefficient_α_eV_Å": "under 0.05", "conduction_spin_splitting_meV": 0, "conduction_spin_splitting_coefficient_α_eV_Å": "under 0.05"}, "structure": {"cell": {"a": 9.463, "c": 6.844}, "sites": [["Ca", "2g", 0, 0, 0.2443], ["Ca", "2h", "1/3", "2/3", 0.247], ["Ca", "3j", 0.4413, 0.103, 0], ["Ca", "3k", 0.3953, 0.3407, 0.5], ["P", "3j", 0.0794, 0.7143, 0], ["P", "3k", 0.0226, 0.3029, 0.5], ["O", "1e", "2/3", "1/3", 0], ["O", "3j", 0.0099, 0.83, 0], ["O", "3j", 0.1918, 0.4595, 0], ["O", "3k", 0.0906, 0.8836, 0.5], ["O", "3k", 0.1459, 0.4875, 0.5], ["O", "6l", 0.0242, 0.6049, 0.1831], ["O", "6l", 0.3405, 0.0911, 0.3213]], "relaxed_in": "r²SCAN", "starting_structure": "a calculated one from the Materials Project"}, "ground_state": {"method": "r²SCAN", "program": "dft", "energy_above_hull_meV_per_atom": 3, "magnetic_order": "none"}, "notes_on_the_results": {"notes": ["Without the coupling, the valence edge at K has three levels within 224 meV. With it, the second pair of levels there lies 215 meV lower than the first, and the third 227 meV lower. The closest fit to one threefold level has a split-off energy of 17 meV. That doesn't count as a value, since unrelated levels can fit so small an energy by chance.", "Without the coupling, the conduction edge isn't a threefold level that lies clear of the other bands, so it gets no split-off energy.", "Spins at the valence edge: the band's two branches lie within 1 meV of each other. Near M they have no splitting that is linear in k, or one with a coefficient under 0.05 eV Å.", "Spins at the conduction edge: the band's two branches lie within 1 meV of each other. Near Γ they have no splitting that is linear in k, or one with a coefficient under 0.05 eV Å."]}, "run_times": {"this_property": ["r²SCAN+SOC single point with band energies (41 atoms, 36 k-points, with a search for the band edges over many further k-points): 1.9 min on 16 vCPUs (AMD EPYC)."]}}